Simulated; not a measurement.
{"formula": "Cu2BeSnS4", "space_group": "I-42m", "property": "point defect", "of": {"defect": "Be on Cu's site"}, "method": {"name": "HSE06 supercell at one k-point, with the atoms held where r²SCAN left them after a search in PBEsol, and corrected for its size", "program": "VASP 6.6.1, with our DFT code for the band gap and the permittivities, and pydefect 0.10.1 for the correction"}, "notes": ["VASP then ran HSE06 on three of the defect's structures and on the perfect cell, with the atoms held. Those are the states that were stable in r²SCAN or might become so, and the hybrid hasn't tested any other charge. The valence-band top is the perfect cell's highest level, moved by r²SCAN's step from its k-point to the true top, and the gap of 1.2 eV is HSE06's by our DFT code. These values leave out spin–orbit coupling, which hardly changes the ground state's gap.", "Only the nearest neighbours are listed, so longer bonds may be left out.", "A shallow level's depth isn't the hybrid's own, since the model takes its mass and permittivity from the study in r²SCAN.", "The remaining notes are on the crystal's structure and ground state.", "r²SCAN puts Cu's and Ag's filled d levels too high, so such a compound's gap is typically 0.6 to 1.1 eV too narrow, and can close."], "caution": "Some of these results are doubtful; see the notes after them.", "values": {"host_band_gap_eV": 1.16, "stable_charges": [1, 0], "transition_levels": [{"charges": "+1/0", "above_valence_band_eV": 1.13, "below_conduction_band_eV": 0.03, "kind": "shallow donor"}]}, "structure": {"cell": {"a": 5.23, "c": 10.712}, "sites": [["Cu", "4d", 0, 0.5, 0.25], ["Be", "2a", 0, 0, 0], ["Sn", "2b", 0, 0, 0.5], ["S", "8i", 0.2243, 0.2243, 0.1255]], "relaxed_in": "r²SCAN", "starting_structure": "a calculated one, made by putting other elements into a structure from the Materials Project or the Crystallography Open Database and relaxing it with the learned potential PET-OMat"}, "ground_state": {"method": "r²SCAN", "program": "our DFT code", "energy_above_hull_meV_per_atom": 26, "magnetic_order": "none"}, "notes_on_the_results": {"notes": ["Charges from +1 to −1 were calculated, in a supercell of 48 atoms whose images lie 9.9 Å apart. There, at one mean-value k-point, away from Γ, VASP relaxed ten defect structures with PBEsol, and then, with r²SCAN, the best at each charge that the defect held. A relaxation stops, often at its first step in the second functional, once it is predicted to gain under 4 meV more in the first or 8 meV in the second, and that gain is counted. One that runs out of steps may have up to 50 meV left. The size correction (after Kumagai and Oba) uses a static permittivity of 9.6 to 10.8 by axis, from our DFT code's perturbation theory with r²SCAN. That functional gives this crystal a direct gap of only 0.34 eV, so the permittivity is a rough one, from a coarse k-mesh that avoids the points of high symmetry.", "As the Fermi level rises through the gap, the defect's charge goes from +1 to 0. (+1/0) is shallow: no deeper state of its electron was found, and a hydrogen-like model with a calculated band mass of 0.21 free-electron masses binds it by roughly 0.026 eV. No negative state was found to be stable in the gap (though the crossing (+1/−1) lies only 0.12 eV inside the conduction band).", "Counting from the valence-band top, the study from r²SCAN's energies, in the same gap, has (+1/0) shallow, about 0.026 eV from the conduction-band bottom by a hydrogen-like model.", "At a charge of +1, it has 4 S at 2.16 Å, where Cu had 4 S at 2.29 Å."], "on_the_method": {"known_error": "This sort of defect wasn't checked systematically, but donors' levels deeper than 0.1 eV were 0.3 eV from measured ones on average, and anion vacancies' 0.5 eV."}}, "run_times": {"this_property": ["Our DFT code, HSE06 single point with band energies (8 atoms, 5×5×5 k-mesh, bands at 1 k-point): 39 s on 16 vCPUs (AMD EPYC).", "Our DFT code, r²SCAN single point with band energies (8 atoms, 147 k-points, bands at 4 k-points): 9 s on 4 vCPUs (AMD EPYC).", "Our DFT code, r²SCAN DFPT permittivity and Born charges with their ground state (8 atoms, 75 k-points): 4.8 min on 4 vCPUs (AMD EPYC).", "Our DFT code, r²SCAN DFPT Γ-point phonons with their ground state (8 atoms, 75 k-points): 15 min on 4 vCPUs (AMD EPYC).", "pydefect, finite-size charge corrections, 12 runs: 2 s each on 4 vCPUs (AMD EPYC), summing to 24 s.", "Its runs, timed or not, include those on the perfect crystal, and the semilocal search for the defect's structures."]}}